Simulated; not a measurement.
{"formula": "BaMo3O10", "space_group": "P2_1/c", "property": "effective masses", "method": {"name": "r²SCAN without spin–orbit coupling or phonons, as the bare bands' conductivity masses, averaged over each edge's carriers at 300 K", "program": "The DFT code and BoltzTraP2 26.3.1", "known_error": "We have no test on bands as narrow as its holes', whose masses depend strongly on the functional, and whose real carriers often hop as small polarons, while in our tests the electrons' masses of 12 semiconductors were 8% off HSE06's."}, "notes": ["A carrier's mass is the harmonic mean over directions.", "The distance to the next band is the least at one k-point, among the states within 0.1 eV of the edge.", "A density-of-states mass gives the effective density of states at 300 K, and can lie under the conductivity mass where a band isn't parabolic.", "Coordinates of k are in the reciprocal axes of the conventional cell.", "The remaining notes are on the crystal's structure and ground state.", "The gap in r²SCAN is typically 20 to 30% too narrow, by our tests."], "structure": {"cell": {"a": 7.064, "b": 7.571, "c": 15.137, "beta": 106.35}, "sites": [["Ba", "4e", 0.1779, 0.1278, 0.3165], ["Mo", "4e", 0.2818, 0.137, 0.6002], ["Mo", "4e", 0.3296, 0.6473, 0.6348], ["Mo", "4e", 0.3479, 0.6276, 0.4148], ["O", "4e", 0.1069, 0.1468, 0.6607], ["O", "4e", 0.111, 0.6113, 0.6617], ["O", "4e", 0.1466, 0.1297, 0.4877], ["O", "4e", 0.189, 0.6152, 0.3066], ["O", "4e", 0.1961, 0.6359, 0.4909], ["O", "4e", 0.3439, 0.6128, 0.1195], ["O", "4e", 0.3663, 0.1205, 0.1149], ["O", "4e", 0.4332, 0.6394, 0.9157], ["O", "4e", 0.4318, 0.1128, 0.929], ["O", "4e", 0.4954, 0.135, 0.7577]], "relaxed_in": "r²SCAN", "starting_structure": "a calculated one from the Alexandria database"}, "values": {"electron_mass_mₑ": 1.8, "electron_masses_by_direction_mₑ": {"along b": 0.72, "at 16° from [101]": 4.8, "at 26° from [10−1]": 19}, "electron_density_of_states_mass_mₑ": 2.8, "effective_density_of_conduction_states_at_300_K_per_cm3": 1.2e+20, "conduction_bottom_at": "Γ", "distance_to_the_next_conduction_band_eV": 0.0, "hole_mass_mₑ": 15, "hole_masses_by_direction_mₑ": {"at 2° from c": 7.8, "along b": 27, "at 2° from the normal to the bc plane": 35}, "hole_density_of_states_mass_mₑ": 12, "effective_density_of_valence_states_at_300_K_per_cm3": 1.1e+21, "valence_top_at": "zone-boundary point k = (0.5, 0, 0)", "distance_to_the_next_valence_band_eV": 0.0}, "ground_state": {"method": "r²SCAN", "program": "dft", "energy_above_hull_meV_per_atom": 6, "magnetic_order": "none"}, "run_times": {"this_property": ["r²SCAN single point with band energies, 6 runs (56 atoms, 18 k-points): from 10 s (bands at 1 k-point) to 3.8 min (bands at 320 k-points) on 16 vCPUs (AMD EPYC), summing to 11 min.", "BoltzTraP2, band interpolation and Boltzmann transport (56 atoms, 19 bands, 430 irreducible k-points): 4 s on 4 vCPUs (Intel Xeon).", "Together these used 2.9 vCPU-hours."]}}